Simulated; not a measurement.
{"formula": "SmNiGe3", "space_group": "Cmmm", "property": "Bader charges", "method": {"name": "r²SCAN, with Bader's analysis of the density", "program": "our DFT code", "known_error": "In our tests on ten compounds of lanthanides with 4f in the core, our DFT code's charge on the lanthanide was 0.03 to 0.08 e higher than VASP's, and no other element's differed by more."}, "notes": ["Sites are numbered by element in the order of the structure's list, and are given only where an element's atoms differ by 0.05 e or more.", "A Bader charge is not an oxidation state: in a salt it's usually smaller, and in an alloy it also counts how the atoms share the space.", "Our own script averages the atoms' charges, and gives any maximum of the density on a bond between two like atoms of a non-metal or metalloid to those atoms.", "Electrons between the atoms, as in an electride, count as an atom's unless the density has a maximum there.", "The remaining notes are on the crystal's structure and ground state.", "Sm is calculated as trivalent, with its 4f electrons held in the core, so their moment and levels are left out. Its PAW file is pslibrary's, regenerated with an added f projector that was set by agreement with VASP."], "values": {"mean_charges_e": {"Sm": 1.52, "Ni": -0.49, "Ge": -0.34}, "charges_of_unlike_sites_e": {"Ge1": -0.11, "Ge2": -0.1, "Ge3": -0.82}, "mean_basin_volumes_Å3": {"Sm": 18.4, "Ni": 14.0, "Ge": 19.7}}, "structure": {"cell": {"a": 4.104, "b": 21.598, "c": 4.127}, "sites": [["Sm", "4i", 0, 0.1683, 0], ["Ni", "4j", 0, 0.3909, 0.5], ["Ge", "4i", 0, 0.4431, 0], ["Ge", "4j", 0, 0.057, 0.5], ["Ge", "4j", 0, 0.2839, 0.5]], "relaxed_in": "r²SCAN", "starting_structure": "a calculated one from the Materials Project"}, "ground_state": {"method": "r²SCAN", "program": "our DFT code", "energy_above_hull_meV_per_atom": 0, "magnetic_order_without_4f_moments": "none"}, "run_times": {"this_property": ["Our DFT code, r²SCAN single point with Bader charges (10 atoms, 480 k-points): 58 s on 4 vCPUs (AMD EPYC)."]}}